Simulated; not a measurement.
{"formula": "CoZrF6", "space_group": "R-3m", "property": "electric field gradients and quadrupole couplings", "method": {"name": "r²SCAN+U (U = 2.3 eV on Co)", "program": "dft", "known_error": "In our tests on 74 crystals, none a known magnet or with a U, 83 quadrupole couplings lay typically 10% from the measured ones, but small ones can be far off, and in four salts with nearly degenerate d orbitals Fe's Mössbauer splittings were mostly 1.6 to 3 times too large."}, "notes": ["The gradients are for atoms at rest. Vzz is the tensor's principal value of largest size. A coupling is the size of eQVzz/h, for the isotope's tabulated quadrupole moment Q (Stone, IAEA, INDC(NDS)-0833, 2021).", "The gradients are those of the magnetic state, whose order, uneven filling of the orbitals or slight distortion can give a site a gradient or an asymmetry that the structure's symmetry forbids. Where it makes a site's atoms differ, the largest is given. An NQR line leaves out the hyperfine field of that order, which would split it.", "The remaining notes are on the crystal's structure and ground state.", "In our tests on five chlorides and bromides, the gap in r²SCAN with a U was up to 1.5 eV too narrow. We have tested no fluoride, whose gap may be several eV too narrow.", "r²SCAN+U can choose the wrong magnetic order, or give one to a crystal that really has none.", "With a U, an order of the d orbitals can distort a crystal far more than it really does."], "caution": "The crystal's structure or ground state is in some doubt; see the notes after the results.", "values": {"sites": {"Co": {"Vzz_1e21_V_per_m2": 9.18, "asymmetry": 0.0, "Vzz_axis": "along c", "isotope": "59Co", "quadrupole_coupling_size_MHz": 93.2, "highest_NQR_line_MHz": 20.0}, "Zr": {"Vzz_1e21_V_per_m2": 0.157, "asymmetry": 0.06, "isotope": "91Zr", "quadrupole_coupling_size_MHz": 0.668, "highest_NQR_line_MHz": 0.2}, "F": {"Vzz_1e21_V_per_m2": 7.33, "asymmetry": 0.08}}}, "structure": {"cell": {"a": 5.749, "c": 13.852}, "sites": [["Co", "3a", 0, 0, 0], ["Zr", "3b", 0, 0, 0.5], ["F", "18h", 0.165, 0.835, 0.5838]], "relaxed_in": "r²SCAN+U (U = 2.3 eV on Co)", "starting_structure": "a measured one from the Crystallography Open Database"}, "ground_state": {"method": "r²SCAN+U", "program": "dft", "energy_above_hull_meV_per_atom": 23, "magnetic_order": "antiferromagnetic"}, "notes_on_the_results": {"notes": ["By Löwdin's projections, Co's d orbitals hold 7.15 electrons, and dxy + dx²−y² − (dxz + dyz)/2 − dz² is +0.33, with z along the axis of Vzz. These counts move charge from anions to cations, so they compare only between sites with like neighbours, and to about 0.03 electron. A positive imbalance makes Vzz more positive, but uneven p orbitals, which aren't counted, often outweigh it.", "The remaining notes are on the crystal's structure and ground state.", "The crystal's relaxation began in space group Fm-3m with 8 atoms in the primitive cell, and didn't keep that symmetry.", "The electrons with a U may settle in several states, and this is the lowest that a search found in this cell."]}, "run_times": {"this_property": ["r²SCAN+U single point with electric field gradients (16 atoms, 200 k-points, spin-polarised): 29 s on 16 vCPUs (AMD EPYC).", "r²SCAN+U single point (16 atoms, 200 k-points, spin-polarised): 36 s on 16 vCPUs (AMD EPYC).", "Together these used 17 vCPU-minutes."]}}